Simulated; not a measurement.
{"formula": "Cu(C12H10N4)(HCO2)2", "space_group": "P2_1/c", "property": "a calculation that gave no result", "of": {"calculation": "magnetocrystalline anisotropy", "settings": {"functional": "r2SCAN", "self-consistent": false}}, "method": {"name": "magnetocrystalline anisotropy, for the crystal as relaxed in r²SCAN+rVV10", "program": "dft"}, "notes": ["The remaining notes are on the crystal's structure and ground state.", "r²SCAN binds monovalent Cu in oxides too weakly against divalent Cu and the metal, by about 0.1 eV for each Cu atom in our test against measurement. So it makes Cu₂O unstable against CuO and Cu, though the real one is stable.", "Without a U, the gap in r²SCAN+rVV10 of a compound with moments on an open d shell can be several times too narrow.", "r²SCAN+rVV10 can choose the wrong magnetic order, or give one to a crystal that really has none."], "caution": "The crystal's structure or ground state is in some doubt; see the notes after the results.", "structure": {"cell": {"a": 8, "b": 10.231, "c": 8.489, "beta": 107.49}, "sites": [["Cu", "2a", 0, 0, 0], ["C", "4e", 0.0422, 0.2421, 0.9134], ["C", "4e", 0.2291, 0.5019, 0.2867], ["C", "4e", 0.3206, 0.0026, 0.4769], ["C", "4e", 0.3266, 0.6417, 0.4854], ["C", "4e", 0.384, 0.0369, 0.3478], ["C", "4e", 0.4346, 0.6502, 0.3883], ["C", "4e", 0.4365, 0.5329, 0.1286], ["O", "4e", 0.0525, 0.6457, 0.6567], ["O", "4e", 0.1402, 0.2436, 0.0575], ["N", "4e", 0.1997, 0.5489, 0.4212], ["N", "4e", 0.3696, 0.5618, 0.2615], ["H", "4e", 0.0321, 0.1717, 0.3327], ["H", "4e", 0.1596, 0.0769, 0.7097], ["H", "4e", 0.1808, -0.0004, 0.4579], ["H", "4e", 0.2947, 0.0652, 0.2294], ["H", "4e", 0.3301, 0.6944, 0.596], ["H", "4e", 0.451, 0.2092, 0.103]], "relaxed_in": "r²SCAN+rVV10", "starting_structure": "a measured one from the Crystallography Open Database"}, "ground_state": {"method": "r²SCAN+rVV10", "program": "dft", "energy_above_hull_meV_per_atom": 240, "magnetic_order": "ferromagnetic", "kind_of_order_is_decided_in_this_method": false}, "notes_on_the_results": {"notes": ["The anisotropy is not settled, since second variation comes out unstable, and self-consistent runs alone aren't made for an order of so low a symmetry. The finest k-mesh has 20 points, with a smearing of 0.05 eV. An unstable response may be the method's fault, or the calculated collinear order may be no minimum.", "The remaining notes are on the crystal's structure and ground state.", "The magnetic order is undecided, since the lowest states are too close to rank with confidence."]}, "run_times": {"this_calculation": ["r²SCAN single point with force-theorem magnetic anisotropy, stopped by an error, 3 runs (70 atoms, 20 k-points, spin-polarised): 1.8 to 3.2 min each on 16 vCPUs (AMD EPYC), summing to 7.1 min.", "r²SCAN single point (70 atoms, 20 k-points, spin-polarised): 45 s on 16 vCPUs (AMD EPYC).", "pymatgen, Ewald sums of magnetic dipoles: 2 s on 4 vCPUs (AMD EPYC).", "Together these used 2.1 vCPU-hours."]}}